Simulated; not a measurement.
{"formula": "Ba3SrSn2O6", "space_group": "P-3m1", "property": "refractive index and optical absorption", "method": {"name": "r²SCAN by independent particles, moved to HSE06's gap, without excitons, local fields, phonons or spin–orbit coupling", "program": "dft", "known_error": "In our tests on 54 crystals with direct gaps over 1.2 eV, it missed the refractive index measured below the gap by 3% on average, while Abbe numbers were about a quarter too high, and absorption near the edge was often only half the measured."}, "notes": ["The onsets share the error of HSE06's gap. In our tests on 31 oxides and halides of Zn, Cd, Ga, In, Ge, Sn or Sb, HSE06's gap was nearly always narrower than the measured one, by 0.55 eV on average.", "The remaining notes are on the crystal's structure and ground state.", "The gap in r²SCAN is typically 20 to 30% too narrow, by our tests."], "values": {"refractive_index_at_long_wavelengths": 2.09, "electronic_permittivity": 4.38, "refractive_index_at_589_nm": 2.22, "refractive_index_at_589_nm_by_polarisation": {"across c": 2.26, "along c": 2.12}, "birefringence_at_long_wavelengths": 0.064, "birefringence_at_589_nm": 0.145, "abbe_number": 9.5, "onset_of_direct_absorption_at_1_per_μm_eV": 3.07, "onset_above_band_gap_eV": 0.37, "onset_of_direct_absorption_at_10_per_μm_eV": 3.18, "direct_absorption_at_589_nm_per_μm": 0, "efficiency_of_an_ideal_solar_cell_0.5_μm_thick_by_direct_absorption_percent": 3.2}, "structure": {"cell": {"a": 6.256, "c": 7.099}, "sites": [["Ba", "1a", 0, 0, 0], ["Ba", "2d", "1/3", "2/3", 0.3818], ["Sr", "1b", 0, 0, 0.5], ["Sn", "2d", "1/3", "2/3", 0.8617], ["O", "6i", 0.1772, 0.8228, 0.7043]], "relaxed_in": "r²SCAN", "starting_structure": "a calculated one from the Alexandria database"}, "ground_state": {"method": "r²SCAN", "program": "dft", "energy_above_hull_meV_per_atom": 14, "magnetic_order": "none"}, "notes_on_the_results": {"notes": ["Every transition is moved up by 0.44 eV, which makes the least direct gap 3.07 eV, as in HSE06. The band gap in HSE06 is 2.70 eV, and without phonons nothing is absorbed between the two.", "The transition across r²SCAN's least direct gap, at Γ, is allowed: its Kane energy 2|p|²/m is 3.40 eV, as a mean over polarisations (5.1 across c and 0.00 along c). That is summed over the 2 transitions within about 0.03 eV of the lowest.", "Some polarisation reaches 1 per μm at 3.07 eV, and at 3.48 eV all of them do, a spread of 0.41 eV. By axis, it is first reached at 3.07 eV across c and 3.48 eV along c.", "Up to 10 eV, the mean ε₂, smoothed, has peaks of 5.0 at 3.5 eV, 6.1 at 6.0 eV and 4.6 at 7.0 eV.", "Sunlight (AM1.5G) offers 4.0 mA/cm² above the band gap of 2.70 eV, of which a film 500 nm thick on a mirror, with no reflection at its front, absorbs 1.5 by direct transitions. With only the radiative loss of a perfect absorber with that gap, a film's efficiency would be 3.2%. With so indirect a gap a real film also absorbs with a phonon's help, as silicon does, and could be far more efficient."]}, "run_times": {"this_property": ["HSE06 single point with band energies (12 atoms, 4×4×4 k-mesh, bands at 2 k-points): 23 s on 16 vCPUs (AMD EPYC).", "r²SCAN single point with independent-particle optics, 2 runs (12 atoms, 100 k-points): 16 s (1 k-point for the optics, 43 empty bands) and 11 min (67 empty bands) on 4 vCPUs (AMD EPYC).", "Together these used 52 vCPU-minutes."]}}